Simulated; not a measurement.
{"formula": "Rb3Ta(O2)4", "space_group": "I-42m", "property": "relaxed structure and formation energy", "method": {"name": "r²SCAN", "program": "dft", "known_error": "On oxides and halides in our tests, it missed measured formation enthalpies by 0.07 eV per atom and volumes by 1% on average. Its competing phases and elements may have used one too. Put on one zero, their energies agreed within 0.13 meV per atom in nine of ten, but about one magnetic run in fifty ended in another state."}, "notes": ["A learned potential took the relaxation's first steps, and DFT finished it. No distortion of lower symmetry was looked for, except any that an order of spins or orbitals brings, so the crystal may be unstable against one.", "The values with spin–orbit coupling rest on a further run, with no atom moved. All the others leave it out.", "The hull is built from a list of measured and predicted phases of these elements, in the same method. Most of those were relaxed by a learned potential and then loosely by DFT, which in a few left the potential's cell as it was.", "In our tests the cohesive energies of 22 transition metals missed by 0.4 eV per atom on average, and a compound carries its elements' errors in proportion.", "A label such as Rb1 counts that element's sites, in the structure's order.", "The formation energy is relative to bcc Rb, bcc Ta and O₂ molecules.", "Our list of phases has no other structure of this formula, so none was compared.", "In a wide-gap oxide of Ti, V, Nb, Ta, Mo or W, the gap in r²SCAN is typically 0 to 15% below the measured edge of absorption, by our tests."], "values": {"formation_energy_eV_per_atom": -1.564, "energy_above_hull_meV_per_atom": 96, "cohesive_energy_eV_per_atom": 4.31, "band_gap_eV": 3.93, "gap_is_direct": false, "least_direct_gap_eV": 4.09, "density_g_per_cm3": 4.67, "volume_Å3_per_atom": 16.74, "magnetic_order": "none", "formation_energy_with_spin_orbit_eV_per_atom": -1.562, "band_gap_with_spin_orbit_eV": 3.92, "least_direct_gap_with_spin_orbit_eV": 4.09, "dimensions_of_bonding": 3, "is_polar": false, "nearest_neighbours_Å": {"O–O": 1.49, "Ta–O": 2.0, "Rb–O": 2.81}, "neighbours": {"Rb1": "8 O (4 at 2.86 and 4 at 2.97 Å)", "Rb2": "12 O (4 at 2.81, 4 at 3.15 and 4 at 3.33 Å)", "Ta": "8 O (4 at 2.00 and 4 at 2.06 Å)", "O1": "1 O at 1.49 Å, 1 Ta at 2.00 Å (O–O–Ta 70°) and 3 Rb (2 at 2.81 and 1 at 2.86 Å)", "O2": "1 O at 1.49 Å, 1 Ta at 2.06 Å (O–O–Ta 66°) and 5 Rb (1 at 2.97, 2 at 3.15 and 2 at 3.33 Å)"}, "shortest_distances_of_other_pairs_Å": {"Rb–Rb": 3.99, "Rb–Ta": 3.99}, "lowest_mixture_of_other_formulas": [{"formula": "RbO2", "space_group": "Immm", "share_of_atoms": 0.5, "formation_energy_eV_per_atom": -0.936, "structure_is_by_analogy": true}, {"formula": "RbTaO3", "space_group": "C2/m", "share_of_atoms": 0.417, "formation_energy_eV_per_atom": -2.854, "structure_is_from": "the Materials Project"}, {"formula": "O2", "space_group": "C2/m", "share_of_atoms": 0.083, "formation_energy_eV_per_atom": -0.028, "structure_is_from": "the Materials Project"}], "energy_above_that_mixture_meV_per_atom": 96}, "measured": ["The measured highest Raman-active phonon that isn't an LO mode is 831 cm⁻¹, at room temperature, by Raman scattering, on a powder (Haxhillazi, thesis, 2003).", "Measured: volume 16.76 Å³/atom (diffraction)."], "structure": {"cell": {"a": 7.096, "c": 7.977}, "sites": [["Rb", "2a", 0, 0, 0], ["Rb", "4d", 0, 0.5, 0.25], ["Ta", "2b", 0, 0, 0.5], ["O", "8i", 0.135, 0.135, 0.3153], ["O", "8i", 0.2045, 0.2045, 0.4809]], "relaxed_in": "r²SCAN", "before_relaxation": {"source": "a calculated one from the Materials Project", "space_group": "I-42m", "cell": {"a": 7.092, "c": 7.992}, "sites": [["Rb", "2a", 0, 0, 0], ["Rb", "4d", 0, 0.5, 0.25], ["Ta", "2b", 0, 0, 0.5], ["O", "8i", 0.1354, 0.1354, 0.315], ["O", "8i", 0.2052, 0.2052, 0.482]]}}, "notes_on_the_results": {"notes": ["The relaxed crystal is itself among the listed phases, one from the Materials Project, and the Materials Project or the COD lists a sample in its space group.", "No moments survive from a start with parallel spins.", "The band gap is indirect, from the zone-boundary point k = (0.5, 0.5, 0) to a point near k = (0, 0, 0.66). The least direct gap lies at a point near k = (0, 0, 0.68). Here k is in the reciprocal axes of the conventional cell."]}, "run_times": {"relaxation_and_ground_state": ["r²SCAN single point, 3 runs (12 atoms): from 9 s (3×3×3 k-mesh) to 13 s (75 k-points, spin-polarised) on 4 vCPUs, summing to 32 s.", "r²SCAN relaxation (12 atoms, 75 k-points, 4 steps): 12 s on 4 vCPUs (Intel Xeon 6975P-C).", "r²SCAN single point with band energies, 3 runs (12 atoms, 75 k-points): from 8 s (bands at 37 k-points) to 24 s (bands at 21 k-points) on 4 vCPUs, summing to 44 s.", "r²SCAN+SOC single point with band energies (12 atoms, 3×3×3 k-mesh, bands at 11 k-points): 20 s on 4 vCPUs (Intel Xeon 6975P-C).", "Together these used 7.2 vCPU-minutes."]}}